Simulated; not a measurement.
{"formula": "SnV2WO8", "space_group": "Cmmm", "property": "magnetic ordering temperature, exchange couplings and magnons", "method": {"name": "r²SCAN+U (U = 1 eV on V and 3 eV on W) fit to collinear orders' energies, with a classical Monte Carlo", "program": "The DFT code and UppASD 6.0.2", "known_error": "On oxides and fluorides with a U it was mostly too low, and came within a quarter of the measured ordering temperature for 7 of 9 in our first test but only 1 of 11 in a second, where it gave 0.1 to 2 times the measured one, and it was far too high for a ferromagnetic iodide."}, "notes": ["The couplings are from the energies of collinear orders, with the relaxed crystal held. 19 runs were made, in cells of up to 24 atoms. The k-meshes have 75 to 150 points.", "The magnons are from linear spin-wave theory without anisotropy.", "The Curie–Weiss temperature is much rougher than an ordering temperature, and can have the wrong sign where couplings compete.", "A coupling's neighbours are the number of such pairs that an atom of its first site has, on average.", "With the same couplings, quantum spins S would have mean-field and Curie–Weiss temperatures (S + 1)/S times as large as these classical ones.", "With a U the couplings and magnons may still be too strong. Classical spins order too low, which can hide that in the temperature.", "The values leave out spin–orbit coupling.", "The remaining notes are on the crystal's structure and ground state.", "In our tests on oxides, the gap in r²SCAN with a U missed measured ones by 0.5 eV on average, and was about as often too wide as too narrow.", "r²SCAN+U can choose the wrong magnetic order, or give one to a crystal that really has none."], "caution": "Some of these results are doubtful; see the notes after them.", "structure": {"cell": {"a": 6.482, "b": 6.604, "c": 6.205}, "sites": [["Sn", "2a", 0, 0, 0], ["V", "4l", 0, 0.5, 0.2509], ["W", "2d", 0, 0, 0.5], ["O", "4g", 0.3065, 0, 0], ["O", "4h", 0.2931, 0, 0.5], ["O", "8n", 0, 0.197, 0.269]], "relaxed_in": "r²SCAN+U (U = 1 eV on V and 3 eV on W)", "starting_structure": "a calculated one from the Alexandria database"}, "values": {"neel_temperature_K": 37, "mean_field_temperature_K": 73, "curie_weiss_temperature_K": -25, "model_keeps_the_order": true, "magnon_bandwidth_meV": 19, "fastest_magnon_speed_km_per_s": 6.5, "slowest_magnon_speed_km_per_s": 3.0, "mean_spins_with_what_they_induce_μB": {"V": 2.0}, "chief_couplings": [{"pair": "V–V", "distance_Å": 3.09, "neighbours": 1, "spins": "opposed", "J_meV": -11.0}, {"pair": "V–V", "distance_Å": 3.11, "neighbours": 1, "spins": "opposed", "J_meV": -3.7}, {"pair": "V–V", "distance_Å": 4.63, "neighbours": 4, "spins": "opposed", "J_meV": 0.5}, {"pair": "V–V", "distance_Å": 5.57, "neighbours": 4, "spins": "parallel", "J_meV": 0.9}, {"pair": "V–V", "distance_Å": 5.57, "neighbours": 4, "spins": "parallel", "J_meV": 0.4}, {"pair": "V–V", "distance_Å": 6.48, "neighbours": 2, "spins": "parallel", "J_meV": 0.6}]}, "ground_state": {"method": "r²SCAN+U", "program": "dft", "energy_above_hull_meV_per_atom": 63, "magnetic_order": "antiferromagnetic"}, "notes_on_the_results": {"notes": ["They are fitted to E = −Σ J e·e over pairs of unit vectors, so a positive J favours parallel spins. There are 7 couplings, out to 6.5 Å, which take in those of longer bonds. Of the couplings, 1 is too small to tell from none, and taken as none. The fit misses the energies by 0.47 meV per spin, where those energies span 19 meV per spin. So large a misfit could hide weak couplings that matter, so the results are rough.", "All of one atom's couplings add up to: V +18.8 meV. In such a sum each counts as positive where it favours this order. In the model, parallel spins lie 13 meV per spin above this order, with the structure held.", "In the model this order is stable against every small turn, so no spiral, canting or other order lies lower."]}, "run_times": {"this_property": ["r²SCAN+U single point, 17 runs (24 atoms, spin-polarised): from 9 s (75 k-points) to 42 s (80 k-points) on 16 vCPUs (AMD EPYC), summing to 5.5 min.", "r²SCAN+U single point, 2 runs (12 atoms, 150 k-points, spin-polarised): 17 to 23 s each on 4 vCPUs (AMD EPYC).", "UppASD, classical Heisenberg Monte Carlo temperature scan with the model's ground state and spin waves (4 spins and 32 couplings per cell, supercells of some thousands of spins): 14 s on 16 vCPUs (Intel Xeon).", "Together these used 95 vCPU-minutes."]}}